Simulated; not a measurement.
{"formula": "NbCoGe", "space_group": "F-43m", "property": "elastic stiffness", "method": {"name": "r²SCAN, from the stresses under strains of about 1% with the atoms relaxed, at 0 K", "program": "dft", "known_error": "In our tests of r²SCAN on semiconductors and insulators without moments, the bulk modulus was typically 6% from the measured one (167 crystals), and the shear modulus 4%, mostly too high (57)."}, "notes": ["The constants are the independent ones, in Voigt's notation.", "The first three moduli are a polycrystal's, as Hill's means of Reuss's and Voigt's bounds, and they give the sound speeds and the Debye temperature. The hydrostatic bulk modulus is a single crystal's, in the limit of zero pressure. The minimum conductivity is Cahill's estimate of what vibrations alone would carry in the same solid fully disordered, at high temperature, and isn't the crystal's.", "An elastically stable crystal can still have unstable vibrations.", "The remaining notes are on the crystal's structure and ground state.", "In an intermetallic compound, boride, carbide or silicide of a transition metal, the gap in r²SCAN can be too wide as well as too narrow."], "structure": {"cell": {"a": 5.67}, "sites": [["Nb", "4a", 0, 0, 0], ["Co", "4c", 0.25, 0.25, 0.25], ["Ge", "4b", 0.5, 0.5, 0.5]], "relaxed_in": "r²SCAN", "starting_structure": "a calculated one from the Alexandria database"}, "values": {"bulk_modulus_GPa": 195, "shear_modulus_GPa": 108, "young_modulus_GPa": 274, "poisson_ratio": 0.27, "elastically_stable": true, "elastic_constants_GPa": {"C11": 341, "C12": 122, "C44": 107}, "density_g_per_cm3": 8.18, "hydrostatic_bulk_modulus_GPa": 195, "bulk_modulus_bounds_GPa": [195, 195], "shear_modulus_bounds_GPa": [108, 108], "universal_anisotropy_index": 0.0, "bulk_over_shear_modulus": 1.8, "young_moduli_along_x_y_z_GPa": [277, 277, 277], "linear_compressibilities_along_x_y_z_per_TPa": [1.71, 1.71, 1.71], "longitudinal_sound_speed_km_per_s": 6.44, "transverse_sound_speed_km_per_s": 3.64, "mean_sound_speed_km_per_s": 4.05, "debye_temperature_K": 486, "minimum_lattice_thermal_conductivity_W_per_m_K": 1.2}, "ground_state": {"method": "r²SCAN", "program": "dft", "energy_above_hull_meV_per_atom": 0, "magnetic_order": "none"}, "run_times": {"this_property": ["r²SCAN relaxation in a fixed cell for the elastic constants, 2 runs (3 atoms, 7×7×7 k-mesh): 11 s (4 steps) and 11 s (3 steps) on 4 vCPUs (AMD EPYC)."]}}